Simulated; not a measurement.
{"formula": "Rb4CuCd3F12", "space_group": "I4/mmm", "property": "relaxed structure and formation energy", "method": {"name": "r²SCAN", "program": "dft", "known_error": "On oxides and halides in our tests, it missed measured formation enthalpies by 0.07 eV per atom and volumes by 1% on average. Its competing phases and elements may have used any of our builds. Put on one zero, their energies agreed within 0.13 meV per atom in nine of ten, but about one magnetic run in fifty ended in another state."}, "notes": ["A learned potential took the relaxation's first steps, and DFT finished it. No distortion of lower symmetry was looked for, except any that an order of spins or orbitals brings, so the crystal may be unstable against one.", "The hull is built from a list of measured and predicted phases of these elements, in the same method. Most of those were relaxed by a learned potential and then loosely by DFT, which in a few left the potential's cell as it was.", "In our tests the cohesive energies of 22 transition metals missed by 0.4 eV per atom on average, and a compound carries its elements' errors in proportion.", "A label such as Cd1 counts that element's sites, in the structure's order.", "The formation energy is relative to bcc Rb, fcc Cu, hcp Cd and F₂ molecules.", "Our list of phases has no other structure of this formula, so none was compared.", "r²SCAN can choose the wrong magnetic order, or give one to a crystal that really has none."], "caution": "Some of these results are doubtful; see the notes after them.", "values": {"formation_energy_eV_per_atom": -2.611, "energy_above_hull_meV_per_atom": 17, "cohesive_energy_eV_per_atom": 3.64, "band_gap_eV": 0.97, "density_g_per_cm3": 4.93, "volume_Å3_per_atom": 16.33, "magnetic_order": "ferromagnetic", "kind_of_order_is_decided_in_this_method": false, "net_moment_μB_per_formula_unit": 1.0, "dimensions_of_bonding": 3, "is_polar": false, "nearest_neighbours_Å": {"Cu–F": 1.93, "Cd–F": 2.15, "Rb–F": 3.06}, "neighbours": {"Rb": "12 F (8 at 3.06, 2 at 3.08 and 2 at 3.09 Å) [RbF₁₂ cuboctahedron]", "Cu": "6 F (2 at 1.93 and 4 at 2.12 Å) [CuF₆ octahedron]", "Cd1": "6 F (4 at 2.16 and 2 at 2.36 Å) [CdF₆ octahedron]", "Cd2": "6 F (2 at 2.15, 2 at 2.21 and 2 at 2.24 Å) [CdF₆ octahedron]", "F1 and F4": "2 Cd at 2.15 to 2.21 Å (180° apart) and 4 Rb at 3.06 to 3.08 Å", "F2 and F3": "1 Cu at 1.93 to 2.12 Å, 1 Cd at 2.24 to 2.36 Å (Cu–F–Cd 180°) and 4 Rb at 3.06 to 3.09 Å"}, "shortest_distances_of_other_pairs_Å": {"Rb–Cu": 3.76, "Rb–Cd": 3.76}, "lowest_mixture_of_other_formulas": [{"formula": "RbCdF3", "space_group": "Pm-3m", "share_of_atoms": 0.75, "formation_energy_eV_per_atom": -2.712, "structure_is_from": "the Materials Project"}, {"formula": "RbCuF3", "space_group": "I4/mcm", "share_of_atoms": 0.25, "formation_energy_eV_per_atom": -2.38, "structure_is_from": "the Materials Project"}], "energy_above_that_mixture_meV_per_atom": 17}, "structure": {"cell": {"a": 8.724, "c": 8.582}, "sites": [["Rb", "8f", 0.25, 0.25, 0.25], ["Cu", "2a", 0, 0, 0], ["Cd", "2b", 0, 0, 0.5], ["Cd", "4c", 0, 0.5, 0], ["F", "4d", 0, 0.5, 0.25], ["F", "4e", 0, 0, 0.2247], ["F", "8i", 0.2429, 0, 0], ["F", "8j", 0.2529, 0.5, 0]], "relaxed_in": "r²SCAN", "before_relaxation": {"source": "a calculated one from the Alexandria database", "space_group": "Im-3m", "cell": {"a": 8.826}, "sites": [["Rb", "8c", 0.25, 0.25, 0.25], ["Cu", "2a", 0, 0, 0], ["Cd", "6b", 0, 0.5, 0.5], ["F", "12d", 0.25, 0, 0.5], ["F", "12e", 0.2374, 0, 0]]}}, "notes_on_the_results": {"notes": ["Another state ties with parallel spins, which are shown by convention.", "The crystal's relaxation began in space group Im-3m with 20 atoms in the primitive cell, and didn't keep that symmetry.", "Through its 6 F, Cu shares corners with 6 Cd. Through its 6 F, each Cd shares corners with 2 Cu and 4 Cd (Cd–F–Cd 180°). That count leaves out Rb.", "The magnetic order is undecided, since the lowest states are too close to rank with confidence. The spins lie 7.5 Å or more apart and hardly couple, so they would be paramagnetic at all but the lowest temperatures.", "The starting structure's symmetry leaves electrons in a partly filled degenerate level, so strains that split it were tried too, and led to this state.", "Whether the band gap is direct is left open, since the calculated cell is nearly 4 copies of a smaller one, whose bands it folds together.", "Without a U, the gap in r²SCAN of a compound with moments on an open d shell can be several times too narrow."]}, "run_times": {"relaxation_and_ground_state": ["The learned potential PET-MAD, first guess at the structure, which DFT may not use (20 atoms): 10 s on 4 vCPUs (AMD EPYC).", "r²SCAN single point, 7 runs (20 atoms, spin-polarised): from 24 s (3×3×3 k-mesh) to 54 s (128 k-points, light settings) on 4 vCPUs (Intel Xeon), summing to 4.6 min.", "r²SCAN single point, 2 runs (spin-polarised): 20 s (40 atoms, 54 k-points, light settings) and 27 s (20 atoms, 7×7×7 k-mesh) on 16 vCPUs (Intel Xeon).", "r²SCAN relaxation (20 atoms, 5×5×5 k-mesh, spin-polarised, 4 steps): 56 s on 16 vCPUs (Intel Xeon).", "r²SCAN single point, 4 runs (20 atoms, light settings): from 11 s (5×5×5 k-mesh) to 24 s (4×4×4 k-mesh, spin-polarised) on 4 vCPUs (Intel Xeon), summing to 78 s.", "r²SCAN single point, 6 runs (spin-polarised): from 14 s (20 atoms, 5×5×5 k-mesh) to 51 s (40 atoms, 60 k-points) on 16 vCPUs (Intel Xeon), summing to 3.1 min.", "r²SCAN relaxation, 2 runs (spin-polarised): 15 s (20 atoms, 4×4×4 k-mesh, 8 steps) and 53 s (40 atoms, 32 k-points, 7 steps) on 16 vCPUs (Intel Xeon).", "r²SCAN single point with band energies, 3 runs (20 atoms, 5×5×5 k-mesh, spin-polarised): from 19 s (bands at 20 k-points) to 30 s (bands at 27 k-points) on 16 vCPUs (Intel Xeon), summing to 74 s.", "Together these used 2.3 vCPU-hours."]}}